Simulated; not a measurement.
{"formula": "FePd3", "space_group": "Pm-3m", "property": "relaxed structure and ground state", "method": {"name": "PBE+D3", "program": "dft", "in_general": "The crystal is relaxed with density functional theory in a plane-wave PAW code, using PBE+D3, with spin. That is PBE, a GGA functional, with the D3(BJ) correction for dispersion forces. DFT starts from a learned potential's guess (PET-MAD or PET-OMat) where that lies near the starting structure, and from the starting structure too where the guess goes far. A few collinear magnetic orders are tried wherever a moment survives, and the relaxation keeps the starting symmetry unless such an order lowers it. All this is at 0 K, for perfectly ordered crystals, without zero-point energy, spin–orbit coupling or a Hubbard U."}, "values": {"volume_Å3_per_atom": 14.19, "density_g_per_cm3": 10.98, "formation_energy_eV_per_atom": -0.084, "band_gap_eV": 0.0, "magnetic_order": "ferromagnetic", "net_spin_moment_μB_per_formula_unit": 4.28, "largest_atomic_spin_moment_μB": 3.31}, "structure": {"cell": {"a": 3.843}, "sites": [["Fe", "1a", 0, 0, 0], ["Pd", "3c", 0, 0.5, 0.5]], "relaxed_in": "PBE+D3", "starting_structure": "a calculated one from the Materials Project", "before_relaxation": {"space_group": "Pm-3m", "cell": {"a": 3.865}, "sites": [["Fe", "1a", 0, 0, 0], ["Pd", "3c", 0, 0.5, 0.5]]}}, "notes_on_the_results": {"notes": ["Relaxed FePd₃: space group Pm-3m, 4 atoms in the primitive cell, 14.19 Å³ per atom, 10.98 g/cm³", "Neighbours: Fe has 12 Pd at 2.72 Å [cuboctahedron]. Pd has 4 Fe at 2.72 Å and 8 Pd at 2.72 Å [cuboctahedron]. The shortest Fe–Fe distance is 3.84 Å.", "Formation energy: −0.084 eV per atom, from ferromagnetic bcc Fe (space group Im-3m) and fcc Pd (space group Fm-3m).", "Magnetism: ferromagnetic, with a net moment of 4.28 μB per formula unit (μ₀M = 0.879 T). The moments within atomic spheres, whose radii are about 0.4 of each atom's shortest bond and so grow with it, are Fe 3.31, Pd 0.36 μB.", "This is the lowest state found from seven collinear starts. On the structure relaxed from parallel spins, rougher runs with fewer k-points give the states these energies in meV per Fe, by the share of Fe–Fe pairs that are opposed: parallel, 0; 1/3 at 3.84 Å, +46; 2/3 at 3.84 Å, +53; 1/6 at 3.84 Å, +64; all at 3.84 Å, +152. With each relaxed and with the full k-points, the best other state lies 49 meV per Fe higher. The list leaves out the state without moments, which lies at +1372.", "Band gap (PBE+D3): none, so it is a metal. The density of states at the Fermi level, averaged over about 0.1 eV, is 0.69 per eV per atom. Its spin polarisation is 46%, in favour of the minority spin."]}, "run_times": {"this_calculation": ["PBE+D3 single point, 11 runs: from 4 s (4 atoms, 256 k-points, spin-polarised) to 27 s (8 atoms, 810 k-points, spin-polarised) on 4 vCPUs, summing to 95 s.", "PBE+D3 relaxation, 2 runs (4 atoms, spin-polarised, 5 steps): 5 s (686 k-points) and 13 s (3,456 k-points) on 4 vCPUs (AMD EPYC).", "PBE+D3 relaxation (8 atoms, 810 k-points, spin-polarised, 7 steps): 10 s on 16 vCPUs (AMD EPYC).", "PBE+D3 single point (4 atoms, 9×9×9 k-mesh, spin-polarised, light settings): 3 s on 4 vCPUs (AMD EPYC).", "PBE+D3 single point with band energies (4 atoms, 3,456 k-points, bands at 140 k-points, spin-polarised): 8 s on 4 vCPUs (AMD EPYC).", "s-dftd3, D3 dispersion energies at several volumes (4 atoms): 1 s on 4 vCPUs (AMD EPYC).", "Together these used 11 vCPU-minutes."]}}